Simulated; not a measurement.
{"formula": "Al2Te2Se", "space_group": "Imm2", "property": "electric field gradients and quadrupole couplings", "method": {"name": "r²SCAN+rVV10", "program": "dft", "known_error": "In our tests on 74 crystals, 83 quadrupole couplings of various elements lay typically 10% from the measured ones, and within 25% four times in five, though small ones can be far off."}, "notes": ["The gradients are for atoms at rest. Vzz is the tensor's principal value of largest size. A coupling is the size of eQVzz/h, for the isotope's tabulated quadrupole moment Q (Stone, IAEA, INDC(NDS)-0833, 2021).", "Spin–orbit coupling is left out, which can move the gradients at and beside Te. In our tests it moved some heavy elements' by next to nothing, and Bi's in Bi₂Se₃ by over half.", "The remaining notes are on the crystal's structure and ground state.", "The gap in r²SCAN+rVV10 is typically 20 to 30% too narrow, by our tests."], "structure": {"cell": {"a": 4.132, "b": 12.202, "c": 5.91}, "sites": [["Al", "4d", 0, 0.1529, 0], ["Te", "4d", 0, 0.3427, 0.2169], ["Se", "2a", 0, 0, 0.2362]], "relaxed_in": "r²SCAN+rVV10", "starting_structure": "a calculated one, made by putting other elements into a structure from the Materials Project or the Crystallography Open Database and relaxing it with the learned potential PET-OMat"}, "values": {"sites": {"Al": {"Vzz_1e21_V_per_m2": -1.9, "asymmetry": 0.05, "Vzz_axis": "towards a neighbouring Se", "isotope": "27Al", "quadrupole_coupling_size_MHz": 6.75, "highest_NQR_line_MHz": 2.02}, "Te": {"Vzz_1e21_V_per_m2": -23.7, "asymmetry": 0.12}, "Se": {"Vzz_1e21_V_per_m2": -22.6, "asymmetry": 0.54}}}, "ground_state": {"method": "r²SCAN+rVV10", "program": "dft", "energy_above_hull_meV_per_atom": 22, "magnetic_order": "none"}, "notes_on_the_results": {"notes": ["Among the atoms of Al, Vzz lies along 2 different directions.", "By Löwdin's projections, Al's p orbital along the axis of Vzz holds 0.59 electrons, and the two across it 0.59 each on average. These counts move charge from anions to cations, so they compare only between sites with like neighbours, and to about 0.03 electron. In our tests an imbalance of under 0.2 electron followed the gradient poorly."]}, "run_times": {"this_property": ["r²SCAN+rVV10 single point with electric field gradients (5 atoms, 243 k-points): 13 s on 4 vCPUs (AMD EPYC).", "r²SCAN+rVV10 single point (5 atoms, 243 k-points): 14 s on 4 vCPUs (AMD EPYC).", "Together these used 1.8 vCPU-minutes."]}}